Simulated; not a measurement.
{"formula": "Nb2Pt", "space_group": "P4_2/mnm", "property": "plasma frequency and Fermi velocity", "method": {"name": "r²SCAN", "program": "The DFT code and BoltzTraP2 26.3.1", "known_error": "In our tests on 28 metals, its plasma frequencies missed the measured ones by 13% in the median and were mostly too high, most of all in the magnets Fe and FeSn, at 1.7 and 2.6 times the measured."}, "notes": ["BoltzTraP2 interpolated the bands from 1946 irreducible k-points. The sums over the Fermi surface are at 300 K, without spin–orbit coupling. The plasma frequency is Drude's, unscreened. All electrons are taken to have one mean free path λ, which isn't calculated. Correlations that make electrons heavier are left out."], "values": {"plasma_frequency_eV": 2.5, "rms_fermi_velocity_1e5_m_per_s": 2.06, "resistivity_times_mean_free_path_1e-16_ohm_m2": 19.0, "lowest_plasma_frequency_eV": 2.02, "highest_plasma_frequency_eV": 3.26, "resistivity_times_mean_free_path_along_best_axis_1e-16_ohm_m2": 12.7, "resistivity_times_mean_free_path_along_worst_axis_1e-16_ohm_m2": 25.2}, "structure": {"cell": {"a": 9.956, "c": 5.143}, "sites": [["Nb", "4f", 0.392, 0.392, 0], ["Nb", "8i", 0.1252, 0.4619, 0], ["Nb", "8j", 0.1781, 0.1781, 0.2534], ["Pt", "2a", 0, 0, 0], ["Pt", "8i", 0.0675, 0.7354, 0]], "relaxed_in": "r²SCAN", "starting_structure": "a calculated one from the Materials Project"}, "ground_state": {"method": "r²SCAN", "program": "dft", "energy_above_hull_meV_per_atom": 4, "magnetic_order": "none"}, "notes_on_the_results": {"notes": ["The plasma frequency is 2.02 eV in the ab plane and 3.26 along c, with a root mean square of 2.50.", "The resistivity times λ is 25.2 × 10⁻¹⁶ Ω m² in the ab plane and 12.7 along c, with a harmonic mean of 19.0."]}, "run_times": {"this_property": ["r²SCAN single point with band energies, 15 runs (30 atoms, 80 k-points): from 17 s (bands at 27 k-points) to 2.2 min (bands at 487 k-points) on 16 vCPUs (AMD EPYC), summing to 22 min.", "BoltzTraP2, band interpolation and Boltzmann transport, 6 runs (30 atoms, 18 bands): from 3 s (27 irreducible k-points) to 34 s (1,946 irreducible k-points) on 4 vCPUs, summing to 60 s.", "Together these used 5.9 vCPU-hours."]}}